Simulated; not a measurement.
{"material": "amorphous Sn₄₅Zn₂₁Ga₂₀Zr₁₄ oxide", "family": "amorphous oxide semiconductors", "design": {"base": "Sn", "second": "Zr", "second_percent": 14, "third": "Ga", "third_percent": 20, "fourth": "Zn", "fourth_percent": 21}, "nominal_atomic_percent": {"Ga": 7.43, "O": 62.83, "Sn": 16.73, "Zn": 7.81, "Zr": 5.2}, "method": "The learned potential PET-MAD-S 1.6 cooled 6 melts of about 102 atoms (starting temperature 2900 to 3600 K) at 64 to 78 K/ps, with its pressure corrected to DFT's, to 45% of their starting temperature, and then to 300 K in a few ps. r²SCAN+rVV10 then relaxed each glass's atoms and volume at 0 K. Springs kept the hot anions from pairing. So fast a quench leaves more disorder than a real glass has, and the composition may really crystallise or unmix. VASP then calculated the cells in r²SCAN+rVV10 at one k-point, without spin. A cell counts as relaxed if no force is over 0.15 eV/Å. A learned potential proposes how the ions follow a strain or a field, and directions in which it slides are pinned. That can leave one cell's modulus a fifth too high. The moduli are Voigt's averages, an upper bound. Neighbours are counted within 1.32 times the cation's usual distance to its three nearest anions, and their means are over the cations. The mean bond length averages each kind of bond's median. The formation energy is from the elements' crystals and molecules, whose runs had their own cutoff and k-meshes, with no correction. The electrons' responses are plain r²SCAN's. ε∞ is from our DFT code, by perturbation theory on a 3×3×3 mesh, with the cells as VASP had relaxed them. The ions' part of κ is VASP's, with Born charges from a finite field at one k-point. The spectrum is VASP's, of independent electrons on a 3×3×3 mesh, with the empty bands raised by HSE06's shift. Tauc's line is fitted where α is 30,000 to 200,000 per cm, and no gap is given where it ends well below the cells' lowest transitions. The index is at 633 nm, from our DFT code's ε∞, with that spectrum's dispersion.", "check_against_measurements": {"summary": "Against measurements on dense films and bulk glasses of oxides and oxynitrides, this method's mean error, and its root-mean-square error in a change, were: density 1% low and 5% (45 cases); Young's modulus 18% low and 21% (29 cases); index 1% high and 3% (34 cases); dielectric constant κ 3% low and 37% (76 cases); Tauc gap 13% low and 23% (31 cases, and 1 with no value). Over amorphous materials of all sorts, they were 1% high and 2% for 50 bond lengths, and 1% high and 13% for 53 coordination numbers. No formation energy or thermal conductivity was compared. Those cases had ε∞ from VASP's finite field at one k-point, so the index and κ with our DFT code's ε∞ haven't been compared with measurements.", "properties": {"density": {"bar": "met", "least_change_taken_as_resolved": "12%"}, "Young's modulus": {"bar": "missed, with an error in a change of 21% (23% among films), against a bar of 11% and 64% for predicting no change", "least_change_taken_as_resolved": "26%"}, "refractive index": {"bar": "missed, with an error in a change of 4.1% among films, against a bar of 3.5% and 19% for predicting no change", "least_change_taken_as_resolved": "7%"}, "dielectric constant κ": {"bar": "missed, with an error in a change of 37% (45% among films), against a bar of 15% and 90% for predicting no change", "least_change_taken_as_resolved": "57%"}, "mean bond length": {"bar": "missed, with an error in a change of 2.7% among films, against a bar of 2% and 22% for predicting no change", "least_change_taken_as_resolved": "4%"}, "mean coordination number": {"bar": "missed, with an error in a change of 13% (15% among films), against a bar of 10% and 69% for predicting no change", "least_change_taken_as_resolved": "17%"}}}, "density_g_per_cm3": {"mean": 6.08, "standard_error": 0.03, "cells": 6}, "youngs_modulus_gpa": {"mean": 131.341, "standard_error": 3.673, "cells": 6}, "refractive_index": {"mean": 2.088, "standard_error": 0.008, "cells": 4}, "static_dielectric_constant": {"mean": 15.39, "standard_error": 0.849, "cells": 4}, "mean_coordination": {"mean": 5.467, "standard_error": 0.043, "cells": 6}, "mean_bond_length_angstrom": {"mean": 2.04, "standard_error": 0.004, "cells": 6}, "formation_energy_ev_per_atom": {"mean": -2.061, "standard_error": 0.007, "cells": 6}, "reuss_lower_bound_on_youngs_modulus_gpa": 126.76, "neighbours": {"Ga": {"O": {"number": 4.587, "median_distance_angstrom": 1.894}}, "O": {"Ga": {"number": 0.551, "median_distance_angstrom": 1.894}, "Sn": {"number": 1.572, "median_distance_angstrom": 2.061}, "Zn": {"number": 0.603, "median_distance_angstrom": 2.037}, "Zr": {"number": 0.514, "median_distance_angstrom": 2.135}}, "Sn": {"O": {"number": 5.902, "median_distance_angstrom": 2.061}}, "Zn": {"O": {"number": 4.812, "median_distance_angstrom": 2.037}}, "Zr": {"O": {"number": 6.355, "median_distance_angstrom": 2.135}}}, "notes_on_the_results": {"remarks": ["HSE06's highest filled and lowest empty levels at Γ, which may be a defect's, lie 3.03, 3.04, 2.80, 2.77 eV apart in the cells. It puts the six levels on each side of the gap 1.18 eV further apart, on average, than r²SCAN does.", "No Tauc gap is given, since the fitted line ends below the cells' lowest transitions.", "The cells' own indices are 2.083, 2.070, 2.108, 2.088, and those cells' mean density is 6.073 g/cm³."]}, "run_times": ["r²SCAN response to a field in our DFT code, 4 runs (100 to 102 atoms): 28 to 36 s each on one H100."]}